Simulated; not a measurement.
{"formula": "Zn2SnSe4", "space_group": "I-4", "property": "point defect", "of": {"defect": "Sm on Zn's site", "site": ["Zn", "2a", 0, 0, 0]}, "method": {"name": "HSE06 supercell at one k-point, with the atoms held where r²SCAN+rVV10 left them after a search in PBEsol, and corrected for its size, with the 4f electrons of Sm held in the core, as many as Sm³⁺ has", "program": "VASP 6.6.1, with our DFT code for the band gap and the permittivities, and pydefect 0.10.1 for the correction", "known_error": "This sort of defect wasn't checked systematically, but donors' levels deeper than 0.1 eV were 0.3 eV from measured ones on average, and anion vacancies' 0.5 eV; any level at which the 4f shell of Sm gains or loses an electron is missing, and so is any charge that needs one."}, "notes": ["Charges from +1 to −1 were calculated, in a supercell of 56 atoms whose images lie 11.2 Å apart. There, at one mean-value k-point, away from Γ, VASP relaxed 15 defect structures with PBEsol, and then, with r²SCAN+rVV10, the best at each charge that the defect held. A relaxation stops, often at its first step in the second functional, once it is predicted to gain under 4 meV more in the first or 8 meV in the second, and that gain is counted. One that runs out of steps may have up to 50 meV left. The size correction (after Kumagai and Oba) uses a static permittivity of 10.3 to 10.5 by axis. Of two sites it is on the one that is lowest at a charge of +1, by 0.04 eV in PBEsol. Its other charges were started only there, and on another site its levels may differ.", "The 4f electrons of Sm are held in the core, so any band edge, level or trapping that they would bring is left out.", "Only the nearest neighbours are listed, so longer bonds may be left out.", "A shallow level's depth isn't the hybrid's own, since the model takes its mass and permittivity from the study in r²SCAN.", "The remaining notes are on the crystal's structure and ground state.", "The gap in r²SCAN+rVV10 is typically 20 to 30% too narrow, by our tests.", "With spin–orbit coupling a gap in r²SCAN+rVV10 is usually too narrow, so it needn't be nearer the real one than the gap without."], "caution": "Some of these results are doubtful; see the notes after them.", "values": {"host_band_gap_eV": 1.77, "stable_charges": [1, 0], "transition_levels": [{"charges": "+1/0", "above_valence_band_eV": 1.75, "below_conduction_band_eV": 0.02, "kind": "shallow donor"}]}, "structure": {"cell": {"a": 5.586, "c": 11.244}, "sites": [["Zn", "2a", 0, 0, 0], ["Zn", "2c", 0, 0.5, 0.25], ["Sn", "2b", 0, 0, 0.5], ["Se", "8g", 0.2277, 0.2586, 0.8634]], "relaxed_in": "r²SCAN+rVV10", "starting_structure": "a calculated one from the Alexandria database"}, "ground_state": {"method": "r²SCAN+rVV10", "program": "our DFT code", "energy_above_hull_meV_per_atom": 27, "magnetic_order": "none"}, "notes_on_the_results": {"notes": ["VASP then ran HSE06 on four of the defect's structures and on the perfect cell, with the atoms held. Those are the states that were stable in r²SCAN or might become so, and the hybrid hasn't tested any other charge. The valence-band top is the perfect cell's highest level, moved by r²SCAN's step from its k-point to the true top, and the gap of 1.8 eV is HSE06's by our DFT code. These values leave out spin–orbit coupling, which narrows the ground state's gap by 0.11 eV.", "As the Fermi level rises through the gap, the defect's charge goes from +1 to 0. (+1/0) is shallow: no deeper state of its electron was found, and a hydrogen-like model with a calculated band mass of 0.17 free-electron masses binds it by roughly 0.021 eV. No negative state was found to be stable in the gap (though the crossing (+1/−1) lies only 0.09 eV inside the conduction band).", "Counting from the valence-band top, the study from r²SCAN+rVV10's energies, in the same gap, has (+1/0) at 1.63 eV; (0/−1) at 1.76 eV.", "At a charge of +1, it has 4 Se at 2.73 to 2.88 Å, where Zn had 4 Se at 2.46 Å, and lies 0.7 Å off the site.", "Another form of this crystal is 2 meV per atom lower, so this one may be unstable to a distortion that this supercell can't hold."]}, "run_times": {"this_property": ["Our DFT code, r²SCAN single point, 2 runs (7 atoms): 6 s (4×4×4 k-mesh) and 11 s (245 k-points) on 4 vCPUs (AMD EPYC).", "Our DFT code, r²SCAN single point with band energies, 3 runs (7 atoms): from 7 s (4×4×4 k-mesh, bands at 3 k-points) to 11 s (4×4×4 k-mesh, bands at 49 k-points) on 4 vCPUs (AMD EPYC), summing to 26 s.", "Our DFT code, HSE06 single point with band energies (7 atoms, 5×5×5 k-mesh, bands at 2 k-points): 86 s on 16 vCPUs (AMD EPYC).", "Our DFT code, r²SCAN DFPT Γ-point phonons, permittivity and Born charges with their ground state (7 atoms, 128 k-points, further k-points of its own for the field's response): 49 s on 16 vCPUs (AMD EPYC).", "pydefect, finite-size charge corrections, 19 runs: 2 to 3 s each on 4 vCPUs (AMD EPYC), summing to 44 s.", "Its runs, timed or not, include those on the perfect crystal, and the semilocal search for the defect's structures."]}}